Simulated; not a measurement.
{"formula": "Ag5Al2", "space_group": "P-1", "property": "Bader charges", "method": {"name": "r²SCAN, with Bader's analysis of the density", "program": "our DFT code", "known_error": "In our tests on over 100 crystals, our DFT code's and VASP's mean charges of an element differed by 0.01 e in the median, and by about 0.3 e at most, in perchlorates, where our DFT code's match a calculation with all the electrons."}, "notes": ["A Bader charge is not an oxidation state: in a salt it's usually smaller, and in an alloy it also counts how the atoms share the space.", "Our own script averages the atoms' charges, and gives any maximum of the density on a bond between two like atoms of a non-metal or metalloid to those atoms.", "Electrons between the atoms, as in an electride, count as an atom's unless the density has a maximum there."], "caution": "The crystal's structure or ground state is in some doubt; see the notes after the results.", "structure": {"cell": {"a": 4.849, "b": 4.98, "c": 5.072, "alpha": 100.05, "beta": 96.87, "gamma": 102.38}, "sites": [["Ag", "1a", 0, 0, 0], ["Ag", "2i", 0.1534, 0.2882, 0.5584], ["Ag", "2i", 0.2925, 0.5937, 0.1425], ["Al", "2i", 0.4183, 0.8529, 0.7151]], "relaxed_in": "r²SCAN", "starting_structure": "a calculated one from the Alexandria database"}, "values": {"mean_charges_e": {"Ag": -0.4, "Al": 0.99}, "mean_basin_volumes_Å3": {"Ag": 18.5, "Al": 11.8}}, "ground_state": {"method": "r²SCAN", "program": "our DFT code", "energy_above_hull_meV_per_atom": 26, "magnetic_order": "none"}, "notes_on_the_results": {"notes": ["The remaining notes are on the crystal's structure and ground state.", "Another structure of this formula, one from Alexandria in space group C2/c, lies 6 meV per atom below the crystal."]}, "run_times": {"this_property": ["Our DFT code, r²SCAN single point with Bader charges (7 atoms, 800 k-points): 16 s on 16 vCPUs (AMD EPYC)."]}}